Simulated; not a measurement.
{"material": "A free film of tetragonal (P4₂/nmc) HfO2 with (112) faces, 8 layers of cations thick, at its crystal's own lattice, with 3 × (H2O taken up) on each face of the cell", "series": ["A free film of tetragonal (P4₂/nmc) HfO2 with (112) faces, 8 layers of cations thick, at its crystal's own lattice, with both faces ended alike. What changes is the ending.", "A free film of HfO2 with faces that come from the fluorite cube's {110}, 8 layers of cations thick, at its crystal's own lattice, with 3 × (H2O taken up) on each face of the cell. What changes is the phase and its face.", "A free film of tetragonal (P4₂/nmc) HfO2 with (112) faces, 8 layers of cations thick, at its crystal's own lattice, with n × (H2O taken up) on each face of the cell. What changes is the number n.", "A free film of a compound in the phase tetragonal (P4₂/nmc) with (112) faces, 8 layers of cations thick, at its crystal's own lattice, with 3 × (H2O taken up) on each face of the cell. What changes is the compound."], "method": "Plane-wave PAW DFT in VASP 6.6.1, with static nuclei and a 600 eV cutoff, on a neutral periodic film of Hf16O38H12 with 14 Å of vacuum and a dipole correction. It was cut from the crystal's r²SCAN+rVV10 structure (indexed on a cell of 3.565, 3.565 and 5.157 Å at 90.0°, 90.0° and 90.0°), with a face of 5.042 × 7.212 Å at 90.0°. Energies are on a 2×1 k-mesh that is shifted off Γ. Levels are on a 2×2 one with Γ, which can miss a band's edge, and so are HSE06's energies, as differences from r²SCAN+rVV10's. One-shot HSE06 is HSE06's energy and levels on r²SCAN+rVV10's orbitals, without self-consistency. There is no vibrational energy, substrate or electrode. The learned potential PET-MAD, with an electrostatic term of ours, relaxed 1026 arrangements of a face on 2 cuts of the crystal, with the inside held, and then 123 whole films. It also relaxed 4 starts made from the forms that like films take at another thickness or strain, in a smaller cell or in a like compound. With steps from PET-MAD, r²SCAN+rVV10 relaxed 5 structures, and this is the lowest that keeps the phase. The others ended +0.18, -1.51, -1.54 and -2.15 eV from it. No larger cell was searched, and no other phase unless this film or a like one fell into it. Every atom was free, with no symmetry. The other functionals' values are single points on that structure and on its crystal's. By our own marks, a film keeps its phase if at most a twentieth of its middle layers' bonds break, as few are new, and as vectors they lie within 0.3 Å of the crystal's on average, and keep 40% of the differences between their lengths. A bond that moves by over 1.2 Å counts as broken.", "known_errors": ["r²SCAN+rVV10's adsorption energies of water, with no vibrations, against 10 heats measured on oxides' powders: 39% off on average (our mark is 25%), and 10 are too large in size; the changes between them are 59% off (mark 50%), and 26 of 33 go the right way. This missed our marks.", "r²SCAN+rVV10's adsorption energies of water and ammonia, with no vibrations, against 6 from thermal desorption off single faces of TiO2 and MgO: 24% off on average (our mark is 25%), and 5 are too large in size; the changes between them are 40% off (mark 50%), and 6 of 6 go the right way. This met our marks.", "r²SCAN+rVV10's surface energies with water, against 7 measured on powders: 62% off on average (our mark is 25%), and 0 are too large in size; the changes between them are 92% off (mark 50%), and 13 of 17 go the right way. This missed our marks.", "The crystals' ionisation energies in HSE06, one-shot or self-consistent, against 9 from photoemission on oxides and GaN: 7% off on average (our mark is 10%), and 3 are too large in size; the changes between them are 71% off (mark 50%), and 24 of 27 go the right way. This missed our marks.", "A search with twice the effort, from another seed, found a lower form, by over 0.02 J/m², in 3 of 34 films with an ending or moved ions that keep their phase. The largest gain was 0.09 J/m², or 8% of their mean surface energy.", "The records give the forms so found, but a film with no such start may have missed as much.", "With hydrogen on the faces, the levels depend on which of several nearly tied arrangements is lowest. In 33 of our first 94 watered films with several forms, those within 0.1 eV of each other differed by over 0.5 eV in the vacuum's step, and by up to 1.9 eV, or 30% of an ionisation energy.", "In PBEsol, Quantum ESPRESSO's energies for each area differ from VASP's by 1.1% on average, in 82 of our bare films.", "On average over the 348 of our bare HfO2 films that had both, one-shot HSE06 differs from self-consistent HSE06 by 0.3% in the energy for each area, +0.05 eV (+0.6%) in the ionisation energy and +0.13 eV (+2.5%) in the gap.", "Another code, our DFT code, with its own PAW files, puts the polar, antipolar and tetragonal crystals' r²SCAN+rVV10 energies over the monoclinic's within 2.1 meV per cation of VASP's, and within 3.5%."], "doubts": ["Some of these results are doubtful; see the notes after them."], "thickness_at_the_crystal's_density_nm": 1.44, "r²SCAN+rVV10_phase": "Of the 96 bonds that its middle has as cut, it has broken 4, and it has made 0 new. As vectors they lie 0.17 Å from the crystal's, and have 117% of the differences between their lengths. The coordination there is 6.4. So it keeps its phase. It is only metastable, as another film that was found lies 2.15 eV a cell (135 meV per cation) lower in r²SCAN+rVV10, at the same lattice. Of the 96 bonds that that one's middle has as cut, it has broken 12, and it has made 0 new. As vectors they lie 0.52 Å from the crystal's, and have 124% of the differences between their lengths. The coordination there is 6.8. So it has left its phase, as it was cut. Of the compound's crystals that we calculated, each turned and strained to fit, the nearest to its middle is polar orthorhombic (Pca2₁), with the atoms a root-mean-square 0.04 Å off, and the next is rhombohedral (R3), at 0.28 Å.", "energies": {"about": "The film's energy over that of its crystal and the gases, for the area of its two faces, so it's their mean. The cell takes up 6 H2O, as free molecules at 0 K.", "surface_energy_J_per_m2": {"r²SCAN+rVV10": -0.132, "r²SCAN": -0.237, "PBEsol": -0.229, "LDA": -0.404, "one-shot HSE06": -0.193}, "the_compound's_usual_phase": "monoclinic (P2₁/c)", "the_film's_energy_over_that_phase's_crystal_and_the_gases_meV_per_cation": {"r²SCAN+rVV10": 90.2, "r²SCAN": 80.3, "PBEsol": 69.9, "LDA": -0.1, "one-shot HSE06": 100.7}, "its_own_crystal's_part_of_that_meV_per_cation": {"r²SCAN+rVV10": 127.8, "r²SCAN": 147.5, "PBEsol": 134.8, "LDA": 114.6, "one-shot HSE06": 155.5}, "coverage": "8.25 × (H2O taken up) per nm²", "energy_of_the_change_from_the_bare_film_eV": {"for": "each (H2O taken up)", "r²SCAN+rVV10": -1.679, "r²SCAN": -1.567, "PBEsol": -1.462, "LDA": -1.753, "one-shot HSE06": -1.427, "methods_agree_on_the_sign": "yes"}}, "r²SCAN+rVV10_stress": {"about": "The film's stress beyond its crystal's, as the mean of its two faces. It's positive where a face would shrink, and x is along the cell's first axis.", "surface_stress_N_per_m": {"xx": -1.8, "yy": 1.05, "xy": -0.67}}, "levels_eV": {"the_top's_vacuum_over_the_bottom's": {"r²SCAN+rVV10": 0.0, "r²SCAN": 0.0, "PBEsol": 0.0, "LDA": 0.0}, "about_the_edges": "Against the vacuum beside each face. The film's own edges are its last filled and first empty levels, wherever in the film they lie. The crystal's edges are those of the bulk, placed by the mean potential at the middle layers' cations, so they leave out surface states and confinement.", "the_film's_own_edges": {"r²SCAN+rVV10": {"top": {"ionisation_energy": 6.35, "electron_affinity": 0.94}, "bottom": {"ionisation_energy": 6.35, "electron_affinity": 0.94}, "gap": 5.42}, "one-shot HSE06": {"top": {"ionisation_energy": 7.09, "electron_affinity": 0.7}, "bottom": {"ionisation_energy": 7.09, "electron_affinity": 0.7}, "gap": 6.39}}, "the_crystal's_edges": {"r²SCAN+rVV10": {"top": {"ionisation_energy": 6.28, "electron_affinity": 1.11}, "bottom": {"ionisation_energy": 6.28, "electron_affinity": 1.11}, "gap": 5.17}, "one-shot HSE06": {"top": {"ionisation_energy": 7.0, "electron_affinity": 0.65}, "bottom": {"ionisation_energy": 7.0, "electron_affinity": 0.65}, "gap": 6.35}}, "change_in_the_crystal's_ionisation_energy_from_the_bare_film_as_the_faces'_mean": {"r²SCAN+rVV10": 0.02, "one-shot HSE06": 0.03, "methods_agree_on_the_sign": "too close to tell"}}, "r²SCAN+rVV10_structure": {"about": "Coordinations are Hoppe's effective ones, with their weighted bond lengths. An anion's charge is Bader's, with its hydrogens'. A face's anions are those down to 1.2 Å under its outer layer of cations.", "space_group_within_0.05_A": "P-1", "its_cut_leaves_two_like_faces": true, "the_crystal": {"coordination": 6.8, "bond_A": 2.143, "bader_charge_e": 2.67, "anions": ["8 O on 4 cations at 2.21 Å, -1.34 e"]}, "layers_of_cations_from_the_top": {"coordination": [5.8, 6.4, 6.5, 6.2, 6.2, 6.5, 6.4, 5.8], "bond_A": [2.075, 2.123, 2.133, 2.121, 2.121, 2.133, 2.123, 2.075], "bader_charge_e": [2.66, 2.67, 2.67, 2.67, 2.67, 2.67, 2.67, 2.66]}, "spacings_between_them_A": [1.661, 1.945, 1.772, 1.861, 1.772, 1.945, 1.662], "their_changes_from_the_crystal's_percent": [-7.8, 7.9, -1.7, 3.2, -1.7, 7.9, -7.8], "each_face's_anions_and_any_foreign_ones_inside": {"top": ["2 O on 3 cations at 2.06 Å, -1.31 e", "2 OH on 1 cation at 2.00 Å, -0.67 e", "1 OH on 2 cations at 2.16 Å, -0.68 e", "1 OH on 3 cations at 2.32 Å, -0.70 e", "1 OH2 on 0 cations, -0.01 e"], "bottom": ["2 O on 3 cations at 2.06 Å, -1.31 e", "2 OH on 1 cation at 2.00 Å, -0.67 e", "1 OH on 2 cations at 2.16 Å, -0.68 e", "1 OH on 3 cations at 2.32 Å, -0.70 e", "1 OH2 on 0 cations, -0.01 e"]}, "cell_A": [[5.042, 0.0, 0.0], [0.0, 7.212, 0.0], [0.0, 0.0, 33.8]], "fractional_positions": {"H": "0.5530 0.0783 0.7936; 0.6765 0.9386 0.7641; 0.1098 0.8676 0.7632; 0.2783 0.2578 0.7515; 0.3804 0.6054 0.7210; 0.6240 0.1034 0.7193; 0.8744 0.7744 0.2807; 0.1177 0.2727 0.2791; 0.2192 0.6202 0.2486; 0.3888 0.0102 0.2368; 0.8222 0.9392 0.2359; 0.9457 0.7996 0.2064", "O": "0.5108 0.0111 0.7698; 0.9552 0.8497 0.7467; 0.1891 0.3582 0.7382; 0.3666 0.6847 0.6979; 0.7325 0.1103 0.6955; 0.8474 0.5679 0.6817; 0.2306 0.0669 0.6789; 0.3027 0.3708 0.6441; 0.7629 0.8646 0.6401; 0.7846 0.2975 0.6304; 0.2614 0.7946 0.6295; 0.2348 0.1037 0.5888; 0.7243 0.6031 0.5867; 0.7367 0.0465 0.5751; 0.2078 0.5527 0.5721; 0.2391 0.8512 0.5332; 0.7173 0.3410 0.5326; 0.2246 0.2827 0.5218; 0.7400 0.7926 0.5215; 0.7577 0.0854 0.4786; 0.2732 0.5952 0.4783; 0.7804 0.5369 0.4674; 0.2586 0.0268 0.4668; 0.2900 0.3253 0.4279; 0.7612 0.8314 0.4249; 0.7736 0.2749 0.4133; 0.2632 0.7742 0.4113; 0.2364 0.0833 0.3705; 0.7134 0.5804 0.3696; 0.7349 0.0134 0.3600; 0.1954 0.5071 0.3559; 0.2676 0.8111 0.3212; 0.6507 0.3100 0.3183; 0.7657 0.7675 0.3045; 0.1315 0.1932 0.3021; 0.3083 0.5197 0.2619; 0.5433 0.0281 0.2533; 0.9879 0.8667 0.2302", "Hf": "0.0183 0.8346 0.6879; 0.0244 0.3148 0.6855; 0.5462 0.5924 0.6410; 0.5015 0.0868 0.6341; 0.0011 0.8222 0.5825; 0.9828 0.3215 0.5775; 0.4862 0.5740 0.5295; 0.5006 0.0682 0.5257; 0.9972 0.8097 0.4744; 0.0117 0.3039 0.4706; 0.5152 0.5565 0.4226; 0.4968 0.0557 0.4176; 0.9966 0.7912 0.3660; 0.9519 0.2855 0.3591; 0.4737 0.5632 0.3145; 0.4798 0.0434 0.3122"}}, "notes_on_the_results": {"doubts": ["Any faces with which it leaves its phase are passed over, so its faces needn't be those that it has at other thicknesses.", "The bare film that its change counts from is only metastable, 0.30 J/m² over one that has left the phase, in r²SCAN+rVV10.", "No barrier towards the lower film was calculated, so this one may only rest on a shoulder on the way there.", "Some of its molecules are on no cation, and can turn at little cost, so its levels and the vacuum's step are those of just one of many nearly tied arrangements."]}, "run_times": ["a crystal's r²SCAN+rVV10 relaxation in VASP, with steps from PET-MAD, 6 runs (12 atoms): 264 to 519 s each on 8 vCPUs (AMD EPYC).", "a search of the faces with the learned potential PET-MAD, 6 runs (48 to 66 atoms): 199 to 658 s each on 16 vCPUs (AMD EPYC, Intel Xeon).", "a film's r²SCAN+rVV10 relaxation in VASP, with steps from PET-MAD, 18 runs (48 to 66 atoms): 359 to 2,192 s each on 16 vCPUs (AMD EPYC, Intel Xeon).", "relaxations with the learned potential PET-MAD, 6 runs (48 to 66 atoms): 43 to 169 s each on 8 vCPUs (AMD EPYC, Intel Xeon).", "a film's single points in VASP, in r²SCAN+rVV10, r²SCAN, PBEsol and the LDA, with Bader's charges by critic2, 2 runs (48 to 66 atoms): 530 to 917 s each on 16 vCPUs (AMD EPYC).", "a film's one-shot HSE06 single point in VASP, after one in r²SCAN+rVV10, 2 runs (48 to 66 atoms): 748 to 1,181 s each on 16 vCPUs (AMD EPYC, Intel Xeon).", "a crystal's single points in VASP, in r²SCAN+rVV10, r²SCAN, PBEsol and the LDA, with Bader's charges by critic2, 2 runs (12 atoms): 172 to 288 s each on 8 vCPUs (AMD EPYC, Intel Xeon).", "a crystal's one-shot HSE06 single point in VASP, after one in r²SCAN+rVV10, 3 runs (12 atoms): 135 to 157 s each on 8 vCPUs (AMD EPYC).", "a crystal's r²SCAN+rVV10 relaxation in VASP, with steps from PET-MAD, 3 runs (12 to 24 atoms): 415 to 482 s each on 16 vCPUs (AMD EPYC).", "a crystal's single points in VASP, in r²SCAN+rVV10, r²SCAN, PBEsol and the LDA, with Bader's charges by critic2 (12 atoms): 176 s on 16 vCPUs (AMD EPYC).", "a film's HSE06 single point in VASP, after one in r²SCAN+rVV10 (48 atoms): 4,043 s on 32 vCPUs (AMD EPYC).", "a crystal's HSE06 single point in VASP, after one in r²SCAN+rVV10 (12 atoms): 984 s on 32 vCPUs (AMD EPYC).", "a molecule's r²SCAN+rVV10 relaxation in VASP, and its single points in the other functionals (3 atoms): 457 s on 16 vCPUs (AMD EPYC)."]}